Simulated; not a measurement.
{"formula": "NaPbMoF6", "space_group": "P-31c", "property": "orbital make-up of the electronic states", "method": {"name": "r²SCAN+U (U = 2.7 eV on Mo), with Löwdin's projections of the states", "program": "our DFT code", "known_error": "In our tests on eleven compounds of Cr to Ni, VASP's U, which acts on other orbitals than our DFT code's, gave the d states 1 to 9 points more of the valence edge, in one made the lowest empty state another band's, and moved the d states' centre up by up to 0.4 eV and the anion's p down by up to 0.6 in the five where those were compared, while another choice of orbitals often changes a share by 10 to 60% of itself."}, "notes": ["Our DFT code projects the states on free atoms' orbitals, made orthogonal by Löwdin's method, and our own script averages over energy, so counts and shares are approximate.", "A shell's centre is the mean energy of the middle 80% of its filled states, over all its element's atoms, and its marks are the means around their 10% and 90% points. Its count includes its share of the bonds, so a formally empty shell has one too.", "What a shell has below the lowest energy that is counted, as in the 2s bands of N, O and F, is left out, so its count can be short.", "Energies are from the valence-band top, and states are counted down to −12 eV, or −17 for Pb 6s. A shell may have gaps between its marks, so its centre is a mean and needn't be a level. Weight in a distant band can pull a mark far out, and the centre too.", "The U lowers the filled states of the shell that it acts on and raises the empty ones, so these figures depend on its size.", "The shares of the highest filled and the lowest empty state are means over any states that are degenerate with them. Those within 0.3 eV can differ, since a flatter band nearby can outweigh that state.", "The rest of the states lies in shells that aren't named, such as most elements' outer s, or in no orbital, as between the atoms. Most metals' empty p shells aren't projected on, so their neighbours' counts and shares take in part of that weight.", "These states are calculated without spin–orbit coupling, which would split Pb 6p.", "The remaining notes are on the crystal's structure and ground state.", "The gap in r²SCAN+U may be too narrow, but a U on Mo or W can also open a gap in a crystal that is really a metal.", "r²SCAN+U can choose the wrong magnetic order, or give one to a crystal that really has none."], "caution": "The crystal's structure or ground state is in some doubt; see the notes after the results.", "structure": {"cell": {"a": 5.721, "c": 10.18}, "sites": [["Na", "2c", "1/3", "2/3", 0.25], ["Pb", "2b", 0, 0, 0], ["Mo", "2d", "2/3", "1/3", 0.25], ["F", "12i", 0.027, 0.367, 0.639]], "relaxed_in": "r²SCAN+U (U = 2.7 eV on Mo)", "starting_structure": "a calculated one from the Alexandria database"}, "values": {"filled_shells": {"Pb 6s": {"electrons_per_atom": 1.9, "centre_eV": -5.84, "lower_mark_eV": -7.9, "upper_mark_eV": -2.1}, "Pb 6p": {"electrons_per_atom": 0.6, "centre_eV": -5.09, "lower_mark_eV": -5.9, "upper_mark_eV": -3.2}, "Mo 4d": {"electrons_per_atom": 3.9, "centre_eV": -2.48, "lower_mark_eV": -5.7, "upper_mark_eV": -0.2}, "F 2p": {"electrons_per_atom": 5.6, "centre_eV": -4.34, "lower_mark_eV": -5.6, "upper_mark_eV": -3.2}}, "shares_within_0.3_eV_of_the_valence_band_top_percent": {"Mo 4d": 67, "F 2p": 29, "Pb 6p": 1, "the rest": 2}, "shares_within_0.3_eV_of_the_conduction_band_bottom_percent": {"Pb 6p": 55, "Mo 4d": 19, "F 2p": 5, "the rest": 20}, "shares_of_the_highest_filled_state_percent": {"Mo 4d": 59, "F 2p": 36, "Pb 6s": 3, "the rest": 2}, "shares_of_the_lowest_empty_state_percent": {"Pb 6p": 55, "Mo 4d": 21, "F 2p": 4, "the rest": 21}, "other_spins_edge_below_the_valence_band_top_eV": 1.76, "other_spins_edge_above_the_conduction_band_bottom_eV": 0.15, "top_and_bottom_have_opposite_spins": false}, "ground_state": {"method": "r²SCAN+U", "program": "our DFT code", "energy_above_hull_meV_per_atom": 7, "magnetic_order": "ferromagnetic", "kind_of_order_is_decided_in_this_method": false}, "notes_on_the_results": {"notes": ["The remaining notes are on the crystal's structure and ground state.", "The magnetic order is undecided, since the lowest states are too close to rank with confidence.", "The gap depends on the order: in r²SCAN+U and on the same k-points, another state, with opposed spins and no net moment, has a gap that is 0.22 eV wider."]}, "run_times": {"this_property": ["Our DFT code, r²SCAN+U single point with density of states (18 atoms, 75 k-points, 726-point k-mesh for the density of states, spin-polarised): 49 s on 16 vCPUs (Intel Xeon)."]}}